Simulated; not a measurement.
{"formula": "Zr2MoB6", "space_group": "P6/mmm", "property": "orbital make-up of the electronic states", "method": {"name": "r²SCAN, with Löwdin's projections of the states", "program": "our DFT code", "known_error": "In our tests on 61 crystals, our DFT code and VASP agreed within 0.05 eV on a centre and 1 point on a share nine times in ten, but another choice of orbitals often changes a share by 10 to 60% of itself, and typically moves a centre by 0.1 eV, or by 0.3 for an early metal's d and 0.7 for a metal's p."}, "notes": ["Our DFT code projects the states on free atoms' orbitals, made orthogonal by Löwdin's method, and our own script averages over energy, so counts and shares are approximate.", "A shell's centre is the mean energy of the middle 80% of its filled states, over all its element's atoms, and its marks are the means around their 10% and 90% points. Its count includes its share of the bonds, so a formally empty shell has one too.", "Energies are from the Fermi level, and states are counted down to −17 eV. A shell may have gaps between its marks, so its centre is a mean and needn't be a level. Weight in a distant band can pull a mark far out, and the centre too.", "Densities of states are of both spins, and are converged to about 5%, except beside narrow peaks and in dips. Those at the Fermi level are averaged over about 0.1 eV, so beside a steep edge they take in its tail.", "The rest of the states lies in shells that aren't named, such as most elements' outer s, or in no orbital, as between the atoms. Most metals' empty p shells aren't projected on, so their neighbours' counts and shares take in part of that weight.", "The remaining notes are on the crystal's structure and ground state.", "r²SCAN can give a metal moments that are too large, or that the real one lacks, and can choose the wrong order."], "caution": "The crystal's structure or ground state is in some doubt; see the notes after the results.", "values": {"filled_shells": {"Zr 4d": {"electrons_per_atom": 3.0, "centre_eV": -4.2, "lower_mark_eV": -9.7, "upper_mark_eV": -1.0}, "Mo 4d": {"electrons_per_atom": 5.0, "centre_eV": -3.59, "lower_mark_eV": -8.1, "upper_mark_eV": -0.5}, "B 2p": {"electrons_per_atom": 2.5, "centre_eV": -5.44, "lower_mark_eV": -10.0, "upper_mark_eV": -2.8}}, "states_at_the_fermi_level_per_eV_per_atom": 0.29, "mean_states_per_eV_per_atom_in_ranges_from_the_fermi_level": {"−1.5 to 0 eV": 0.18, "−0.3 to 0 eV": 0.27, "0 to 0.3 eV": 0.33, "0 to 1.5 eV": 0.31}, "shares_at_the_fermi_level_percent": {"Mo 4d": 43, "Zr 4d": 33, "B 2p": 21, "the rest": 3}, "states_at_the_fermi_level_per_eV_per_atom_of_its_element": {"Zr 4d": 0.43, "Mo 4d": 1.11, "B 2p": 0.092}}, "structure": {"cell": {"a": 5.384, "c": 3.494}, "sites": [["Zr", "2c", "1/3", "2/3", 0], ["Mo", "1a", 0, 0, 0], ["B", "6k", 0.3287, 0, 0.5]], "relaxed_in": "r²SCAN", "starting_structure": "a calculated one from the Alexandria database"}, "ground_state": {"method": "r²SCAN", "program": "our DFT code", "energy_above_hull_meV_per_atom": 69, "magnetic_order": "ferromagnetic", "kind_of_order_is_decided_in_this_method": false}, "notes_on_the_results": {"notes": ["Within 1.5 eV of the Fermi level the density of states, per eV and atom and averaged over about 0.1 eV, is highest (0.39) at the upper end of that range. Within 1.5 eV of the Fermi level it is lowest (0.068) at −1.20 eV.", "The remaining notes are on the crystal's structure and ground state.", "The magnetic order is undecided, since the lowest states are too close to rank with confidence."]}, "run_times": {"this_property": ["Our DFT code, r²SCAN single point with density of states, 2 runs (9 atoms, 3,724-point k-mesh for the density of states, spin-polarised): 24 s (640 k-points) and 39 s (2,160 k-points) on 16 vCPUs (Intel Xeon)."]}}